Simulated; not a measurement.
{"formula": "ZrNiSn", "space_group": "F-43m", "property": "the elastic constants, and the bulk, shear and Young's moduli, in a hybrid", "method": {"name": "small strains in a hybrid, starting from the crystal as relaxed in PBE0", "program": "dft", "run_in": "PBE0", "as_run": ["The DFT code strained the relaxed crystal in PBE0. Its stresses are corrected for a coarse k-mesh by runs of r²SCAN."], "in_general": "The crystal is strained slightly along each independent direction, in the hybrid that relaxed it and its own magnetic order. Each cell's atoms are relaxed on a coarse k-mesh, and r²SCAN's change of stress on a fine one corrects for that, except in a magnetic or correlated insulator, or where a strain nearly closes r²SCAN's gap. The moduli are Hill's means at 0 K. The DFT code relaxes the crystal and each strained cell's atoms, and gives the stresses. Our own scripts combine them and fit the constants."}, "notes": ["The DFT code strained the relaxed crystal in PBE0. Its stresses are corrected for a coarse k-mesh by runs of r²SCAN."], "values": {"bulk_modulus_in_GPa": 135, "shear_modulus_in_GPa": 84, "Young's_modulus_in_GPa": 209}, "structure": {"cell": {"a": 6.094}, "sites": [["Zr", "4a", 0, 0, 0], ["Ni", "4c", 0.25, 0.25, 0.25], ["Sn", "4b", 0.5, 0.5, 0.5]], "relaxed_in": "PBE0", "starting_structure": "a calculated one from the Materials Project"}, "notes_on_the_results": {"notes": ["Elastic constants in GPa (atoms relaxed under strains of about 1%): C₁₁ = 262, C₁₂ = 72.2, C₄₄ = 77.5.", "A polycrystal, by Hill's mean: bulk modulus 135 GPa, shear modulus 84.0 GPa, Young's modulus 209 GPa, Poisson's ratio 0.24.", "Held at the hybrid's lattice and not its own, and with its atoms relaxed, r²SCAN gives a bulk modulus of 138 GPa and a shear modulus of 82.9 GPa."]}, "run_times": {"this_calculation": ["r²SCAN relaxation in a fixed cell for the elastic constants, 3 runs (3 atoms, 1,024 k-points): from 6 s (1 step) to 53 s (5 steps) on 4 vCPUs (AMD EPYC), summing to 96 s.", "PBE0 relaxation in a fixed cell for the elastic constants, 2 runs (3 atoms, 5×5×5 k-mesh, 2 steps): 17 to 23 s each on 16 vCPUs.", "r²SCAN single point for the elastic constants, 4 runs (3 atoms): from 2 s (5×5×5 k-mesh) to 9 s (1,024 k-points) on 4 vCPUs (AMD EPYC), summing to 23 s.", "Together these used 19 vCPU-minutes."]}}